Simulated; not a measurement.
{"series": "The residual resistivity of amorphous Ta–Al–C with Ta:Al about 3:2", "what_changes": "the share of C", "about": "These values are gathered from the members' own records, and the series may have further members that aren't given here. A pair of members is compared in the methods that have both. The methods disagree on it if two put it in opposite orders, each by more than any stated margin, and it's otherwise too close to tell if one is within that margin. Signs are counted likewise. A percentage is null where the mean size is within the margin. Agreement between methods doesn't show that they're right.", "quantities": [{"quantity": "the residual resistivity, in µΩ·cm", "methods_and_checks": ["The Kubo–Greenwood formula on plane-wave DFT in VASP, with our own extrapolation from an added scattering rate η to none, in three glasses of about 140 atoms that a learned potential quenched, with their atoms at rest after relaxations by a learned potential and then PBEsol. The cells' scatter leaves a value unsure by several per cent or more, in all the methods alike, so close members' order is unsure. We haven't tested the size of the glass's cell, or the speed of its quench. This method missed its lab check on glasses. r²SCAN (or PBEsol, for one with moments) was off by a factor of 1.5 on average, where our limit for passing is 1.35, against the measured resistivities of 14 amorphous alloys of transition metals with Si, Al or N. It was too low for 12 of them, and sevenfold too low for the richest in Si. It also put two of Ti with Si in the wrong order, among three pairs that differ only in composition. All were of two elements, only one had N, and none had Cu, Ru, Rh, Ir, B, C, O or two transition metals."], "members": [{"member": "10.0 at.% C", "r²SCAN": 195.0, "PBEsol": 184.0, "LDA": 182.0}, {"member": "25.0 at.% C", "note": "Up to 2 of a cell's light atoms ended within 1.6 Å of another, and so are bonded to each other.", "r²SCAN": 209.0, "PBEsol": 200.0, "LDA": 199.0}, {"member": "40.0 at.% C", "note": "Up to 14 of a cell's light atoms ended within 1.6 Å of another, and so are bonded to each other.", "r²SCAN": 232.0, "PBEsol": 219.0, "LDA": 219.0}], "agreement": {"margin": 10.0, "all methods": {"on_each_member's_sign": {"agree": 3, "disagree": 0}, "on_each_pair's_order": {"agree": 3, "disagree": 0}}, "PBEsol against r²SCAN": {"on_each_member's_sign": {"agree": 3, "disagree": 0}, "on_each_pair's_order": {"agree": 3, "disagree": 0}, "mean_difference": -11.0, "mean_absolute_difference_as_percent_of_the_mean_size": 5.2, "mean_absolute_difference_in_changes_between_members_as_percent_of_their_mean_size": 10.8}, "LDA against r²SCAN": {"on_each_member's_sign": {"agree": 3, "disagree": 0}, "on_each_pair's_order": {"agree": 3, "disagree": 0}, "mean_difference": -12.0, "mean_absolute_difference_as_percent_of_the_mean_size": 5.7, "mean_absolute_difference_in_changes_between_members_as_percent_of_their_mean_size": 8.1}}}]}